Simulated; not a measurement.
{"formula": "KLiIrBr6", "space_group": "P-31c", "property": "Mössbauer parameters", "of": {"nucleus": "193Ir"}, "method": {"name": "r²SCAN+rVV10", "program": "dft", "known_error": "These runs use the DFT code's usual PAW data, as the ground state did."}, "notes": ["The hyperfine field rests on the calculated magnetic order, leaves out its orbital and dipolar parts, which can be as large, and isn't given as a value. It has hardly been tested at this nucleus, and may be several times off.", "Spin–orbit coupling is left out, which can move the gradients at and beside Ir. In our tests it moved some heavy elements' by next to nothing, and Bi's in Bi₂Se₃ by over half.", "The gradients are those of the magnetic state, whose order, uneven filling of the orbitals or slight distortion can give a site a gradient or an asymmetry that the structure's symmetry forbids.", "The gradient at Ir depends on how its open d shell is filled, which spin–orbit coupling, left out here, can change. In our tests on four salts of Fe with nearly degenerate d orbitals, the splittings were mostly 1.6 to 3 times too large.", "The remaining notes are on the crystal's structure and ground state.", "Without a U, r²SCAN+rVV10 can turn an insulating oxide or halide with moments into a metal.", "The magnetic orders were compared without spin–orbit coupling, which is strong on Ir, and can change which is lowest.", "r²SCAN+rVV10 can give a metal moments that are too large, or that the real one lacks, and can choose the wrong order."], "caution": "The crystal's structure or ground state is in some doubt; see the notes after the results.", "values": {"sites": {"Ir": {"isomer_shift_mm_per_s": -1.25, "quadrupole_splitting_mm_per_s": -4.06, "Vzz_1e21_V_per_m2": -26.3, "asymmetry": 0.08, "Vzz_axis": "at 47° to its shortest bond (to Br)", "contact_hyperfine_field_T": null}}}, "structure": {"cell": {"a": 6.684, "c": 13.982}, "sites": [["K", "2b", 0, 0, 0], ["Li", "2c", "1/3", "2/3", 0.25], ["Ir", "2d", "2/3", "1/3", 0.25], ["Br", "12i", 0.0209, 0.378, 0.6466]], "relaxed_in": "r²SCAN+rVV10", "starting_structure": "a calculated one from the Alexandria database"}, "ground_state": {"method": "r²SCAN+rVV10", "program": "dft", "energy_above_hull_meV_per_atom": 73, "magnetic_order": "ferromagnetic", "kind_of_order_is_decided_in_this_method": false}, "notes_on_the_results": {"notes": ["The parameters are for atoms at rest. Velocities are for the γ ray of 73 keV. The splitting has the sign of eQVzz, for the ground level's tabulated quadrupole moment Q of +751 mb (Stone, IAEA, INDC(NDS)-0833, 2021).", "At Ir the calculation gives a contact hyperfine field of −16.4 T, counted as positive along the crystal's net spin moment.", "By Löwdin's projections in the DFT code, Ir's d orbitals hold 7.56 electrons, and dxy + dx²−y² − (dxz + dyz)/2 − dz² is −0.34, with z along the axis of Vzz. These counts move charge from anions to cations, so they compare only between sites with like neighbours, and to about 0.03 electron. A positive imbalance makes Vzz more positive, but uneven p orbitals, which aren't counted, often outweigh it.", "The isomer shift is against Ir metal, from the density at the nucleus by a straight line that is fitted to the measured shifts of 7 sites. So few sites make the known error itself unsure, and five of them are complex ions, which we calculated in salts of our own choice.", "The remaining notes are on the crystal's structure and ground state.", "The magnetic order is undecided, since the lowest states are too close to rank with confidence.", "A distortion to a lower symmetry strains the crystal by up to 1.2% and shifts atoms by up to 0.06 Å, which is averaged out in the structure that is given.", "We don't give the band gap with spin–orbit coupling, which is in doubt."]}, "run_times": {"this_property": ["r²SCAN+rVV10 single point with electric field gradients (18 atoms, 384 k-points, spin-polarised): 2.0 min on 16 vCPUs (Intel Xeon).", "r²SCAN+rVV10 single point with electric field gradients on a coarser k-mesh as a check (18 atoms, 180 k-points, spin-polarised): 1.7 min on 16 vCPUs (Intel Xeon).", "r²SCAN+rVV10 single point (18 atoms, 180 k-points, spin-polarised): 2.7 min on 16 vCPUs (Intel Xeon).", "Together these used 1.7 vCPU-hours."]}}